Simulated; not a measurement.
{"formula": "Sr4InGe", "space_group": "C2/c", "property": "plasma frequency and Fermi velocity", "method": {"name": "r²SCAN", "program": "The DFT code and BoltzTraP2 26.3.1", "known_error": "In our tests on 28 metals, its plasma frequencies missed the measured ones by 13% in the median and were mostly too high, most of all in the magnets Fe and FeSn, at 1.7 and 2.6 times the measured."}, "notes": ["BoltzTraP2 interpolated the bands from 2575 irreducible k-points. The sums over the Fermi surface are at 300 K, without spin–orbit coupling. The plasma frequency is Drude's, unscreened. All electrons are taken to have one mean free path λ, which isn't calculated. Correlations that make electrons heavier are left out.", "These are the figures of the magnetic order that is given, and can change much with that order."], "caution": "Some of these results are doubtful; see the notes after them.", "values": {"plasma_frequency_eV": 2.07, "rms_fermi_velocity_1e5_m_per_s": 4.19, "resistivity_times_mean_free_path_1e-16_ohm_m2": 67.2, "lowest_plasma_frequency_eV": 0.86, "highest_plasma_frequency_eV": 3.37, "resistivity_times_mean_free_path_along_best_axis_1e-16_ohm_m2": 32.3, "resistivity_times_mean_free_path_along_worst_axis_1e-16_ohm_m2": 149, "spin_polarisation_of_current_percent": -7}, "structure": {"cell": {"a": 10.108, "b": 14.984, "c": 6.876, "beta": 116.13}, "sites": [["Sr", "8f", 0.1176, 0.1708, 0.072], ["Sr", "8f", 0.2084, 0.4356, 0.3057], ["In", "4e", 0, 0.6353, 0.25], ["Ge", "4e", 0, 0.0034, 0.25]], "relaxed_in": "r²SCAN", "starting_structure": "a calculated one from the Alexandria database"}, "ground_state": {"method": "r²SCAN", "program": "dft", "energy_above_hull_meV_per_atom": 63, "magnetic_order": "ferromagnetic", "kind_of_order_is_decided_in_this_method": false}, "notes_on_the_results": {"notes": ["The plasma frequency is 3.37 eV along c, 0.88 along b and 0.86 normal to the bc plane, with a root mean square of 2.07.", "The resistivity times λ is 32.3 × 10⁻¹⁶ Ω m² along c, 143 normal to the bc plane and 149 along b, with a harmonic mean of 67.2.", "The mean plasma frequency is 1.41 eV for the majority spin and 1.51 eV for the minority spin, which add in squares. In these sums the two spins have 0.04 and 0.33 states per eV and atom, with root-mean-square velocities of 8.71 and 3.24 × 10⁵ m/s. With one relaxation time, the current's spin polarisation is 7%, in favour of the minority spin.", "Its free electrons move almost only along one direction. Such a metal often opens a gap by a Peierls distortion, which needs a larger cell or less symmetry than the relaxation allows.", "The remaining notes are on the crystal's structure and ground state.", "The magnetic order is undecided, since a rougher run with opposed spins, which are slight within the atomic spheres, ended near or below parallel spins and wasn't followed up. DFT often gives a metal weak moments that the real one lacks, so this one's may not be real."]}, "run_times": {"this_property": ["r²SCAN single point with band energies, 11 runs (12 atoms, 192 k-points, spin-polarised): from 61 s (bands at 54 k-points) to 3.2 min (bands at 859 k-points) on 16 vCPUs (AMD EPYC), summing to 22 min.", "BoltzTraP2, band interpolation and Boltzmann transport, 5 runs (12 atoms, 12 bands): from 3 s (54 irreducible k-points) to 32 s (2,575 irreducible k-points) on 4 vCPUs (AMD EPYC), summing to 52 s.", "Together these used 6.0 vCPU-hours."]}}